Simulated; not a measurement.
{"material": "amorphous SiO₂/largely crystalline HfO₂ with an oxide layer of Pm, at 10.9×10¹⁴ cations/cm²", "family": "thinner and thicker dipole layers between amorphous silica and largely crystalline hafnia", "design": {"dopant": "Pm", "codopant": null, "share": 50, "cations": 12}, "added_cations_1e14_per_cm2": {"Pm": 10.88}, "method": "Learned potentials made this structure. NEP89 quenched the two films, and PET-MAD relaxed them, and then, with every mass set to 25 u, melted the middle of the stack at 5000 K, held it at 3200 K for 4.5 ps, cooled it to 1400 K in 9 ps and then to 100 K, and relaxed it. r²SCAN in our DFT code at 500 eV (PAW, Γ point, dipole correction) then relaxed it for up to 12 steps, towards 0.12 eV/Å. Atoms tagged 0 stayed where the potentials put them, and those tagged 2 moved as one body. The undoped stacks' and crystalline oxides' values were calculated beforehand in our DFT code, with the same PAW files. A threshold shift is the vacuum step of a blank, which is the same stack with a layer of HfO₂, less this stack's. The learned potential is poor for open 4f shells, so it melted La in place of Pm, and only the DFT relaxation tells the two apart. There Pm is trivalent, with its 4f electrons held in the core, so their levels are left out of the gap. The blank's layer has as many cations as this one. What HSE06 adds to the blank is taken from a blank with eight. No cell was tested for whether bonds still join the silica to the hafnia.", "check_against_measurements": "At this dose the method failed its check. With La, Al and Y, mean shifts from the blank were 0.37 V off, where predicting no shift gives 0.29, though the three came out in the measured order. From the stack with no layer, which wasn't the check's zero, they were 0.20 V off. The measured values were interpolated or scaled from other doses, and the other elements and quantities are unchecked at this one. No measured shift was compared for Pm.", "limits": "There is no silicon channel, gate metal or fixed charge, and the layer was put at the interface by hand. The potentials have no explicit long-range electrostatics. PET-MAD's energies favour large dipoles more than r²SCAN's do, so it probably exaggerates differences between layers. The slab's free faces can set its gap. The melt's height is fixed by an assumed volume for each oxide, which the added thickness mostly repeats.", "note": "This is one small glass. Its step scatters from glass to glass by 0.6 to 1.2 V, depending on the layer, so only the mean of many is a prediction. A state's shares are as our DFT code divides it among the atoms, and another division would give other shares.", "caution": "Some of these results are doubtful; see the notes after them.", "zero_of_the_shifts": "The blank only adds HfO₂ to HfO₂, which should shift nothing, yet its vacuum step lies 0.41 ± 0.05 V from that of the stack with no layer, for an unknown cause. So the zero of these shifts is unsure by about that much, and those from the blank were mostly more negative than the measured ones.", "threshold_shift_of_all_cells_V": {"mean": -0.833, "standard_error": 0.078, "cells": 128, "mean_from_the_stack_with_no_layer": -0.423}, "r2SCAN": {"vacuum_step_hafnia_less_silica_eV": 0.114, "slab_gap_eV": 3.887, "highest_filled_state_shares": {"O": 0.96, "Si": 0.0, "Hf": 0.04, "Pm": 0.0}, "lowest_empty_state_shares": {"O": 0.62, "Si": 0.17, "Hf": 0.0, "Pm": 0.21}, "threshold_shift_V": -1.162, "largest_force_left_eV_per_angstrom": 0.345, "dopants": {"Pm": {"effective_coordination_number": 5.78, "oxygen_bond_angstrom": 2.394, "share_of_its_oxygens_on_Si": 0.53, "share_of_its_oxygens_on_Hf": 0.51}}, "Si_O_Si_bridges": 37, "oxygens_on_one_Si": 22, "O_O_bonds": 0}, "structure_from_the_learned_potentials": {"cell_angstrom": [10.5, 10.5, 31.0], "elements": "O O Si O O Si O O O O Si Si O Si O O Si Si Si O Si O O O Si Si O O O O Si Si O O O O Si O O O O O Si O Si Si O Si O O O O Si O O O O O O O O Si O Si Si Si O O Si O O O O O Hf O O O O O O Hf Hf Hf Hf O Hf Hf O O O O O O O Hf O Hf O O O O O O Hf O Hf Hf O O Hf O Hf O O O O O Hf Hf Hf O O Hf O O O Hf O O O Hf Hf O O Hf O O O O Hf Hf O O O O O O Pm Pm O Pm O Pm O O O O Pm Pm O O Pm Pm Pm Pm O O Pm O O O O Pm", "tags": "100111001101111001110010100101000110100000010100001100010110011111110101211221212111122111112222212112211222112221221111111122221112212212112222111111111111111111111111111111", "positions_angstrom": [[7.632, 2.829, 16.739], [4.109, 6.675, 7.512], [1.584, 4.051, 8.035], [7.492, 0.222, 13.549], [6.896, 5.487, 12.241], [1.826, 3.082, 10.821], [2.352, 7.379, 5.758], [8.678, 5.124, 7.652], [2.85, 2.014, 10.106], [8.547, 3.366, 9.712], [1.629, 8.667, 6.479], [8.458, 5.937, 12.255], [9.495, 9.141, 12.452], [1.736, 8.617, 9.68], [6.692, 2.786, 14.093], [1.655, 8.47, 8.105], [7.398, 9.168, 8.568], [3.058, 7.12, 11.858], [7.845, 1.775, 13.627], [9.657, 4.186, 15.807], [3.836, 0.393, 6.337], [2.869, 3.189, 7.567], [10.166, 1.846, 17.057], [0.127, 3.354, 7.871], [9.122, 2.672, 16.131], [7.943, 5.652, 6.288], [7.91, 9.407, 5.468], [0.216, 8.76, 10.242], [6.96, 10.434, 7.648], [2.486, 7.348, 10.321], [5.672, 6.67, 7.931], [6.789, 10.482, 6.027], [5.194, 10.15, 5.787], [2.604, 9.969, 9.978], [3.538, 8.588, 12.354], [5.534, 3.272, 6.693], [9.256, 8.604, 10.975], [0.074, 8.82, 5.991], [6.182, 8.06, 8.627], [6.534, 6.389, 6.6], [7.602, 4.289, 5.416], [2.514, 9.981, 6.085], [3.943, 3.288, 6.337], [5.066, 0.742, 10.323], [9.007, 8.393, 6.194], [2.241, 7.309, 16.204], [3.984, 0.674, 7.942], [2.973, 6.073, 6.506], [8.116, 2.613, 7.318], [3.692, 1.853, 5.583], [9.431, 4.612, 11.867], [1.762, 4.249, 9.652], [9.042, 3.619, 8.166], [3.614, 4.779, 5.683], [7.008, 1.477, 5.383], [4.37, 6.164, 11.778], [8.846, 6.849, 5.641], [1.809, 6.635, 12.759], [8.968, 6.3, 13.728], [8.65, 8.45, 7.792], [5.913, 5.393, 8.9], [3.643, 0.66, 9.585], [0.263, 2.506, 10.908], [9.306, 3.132, 11.185], [2.934, 3.203, 17.13], [5.311, 5.08, 12.538], [8.733, 7.042, 11.086], [2.015, 2.904, 15.817], [7.038, 2.917, 6.152], [8.024, 9.382, 10.083], [1.665, 5.462, 7.257], [5.111, 3.652, 11.757], [0.539, 6.033, 25.611], [2.721, 4.722, 17.753], [2.341, 3.939, 19.912], [8.18, 7.775, 23.602], [5.459, 0.779, 23.797], [1.042, 7.99, 20.799], [8.224, 2.523, 25.557], [1.299, 7.574, 17.548], [0.534, 2.534, 25.616], [1.554, 9.184, 18.826], [2.95, 7.538, 21.411], [7.311, 6.17, 18.814], [5.095, 9.419, 19.667], [0.532, 9.536, 25.617], [6.932, 4.274, 25.184], [9.617, 7.854, 21.23], [0.393, 4.1, 19.628], [6.904, 3.082, 20.9], [2.14, 10.333, 17.313], [1.967, 0.092, 20.218], [8.18, 4.272, 23.599], [8.224, 9.52, 25.563], [5.459, 4.279, 23.794], [1.682, 7.785, 25.188], [0.209, 0.781, 23.8], [8.187, 9.628, 18.615], [2.93, 7.79, 23.601], [1.95, 2.483, 21.188], [8.104, 1.058, 19.216], [8.18, 0.771, 23.604], [5.459, 7.782, 23.796], [8.233, 6.309, 17.008], [3.262, 0.98, 21.469], [0.207, 7.784, 23.802], [4.344, 2.53, 24.083], [6.93, 7.775, 25.187], [4.45, 2.618, 22.063], [4.97, 4.901, 14.09], [1.68, 0.784, 25.192], [8.229, 6.019, 25.557], [9.595, 2.528, 24.086], [4.502, 4.2, 19.76], [5.783, 2.527, 25.611], [2.975, 9.536, 25.562], [2.656, 5.962, 20.063], [8.764, 7.614, 19.425], [4.137, 6.137, 18.54], [1.103, 0.798, 15.948], [8.655, 4.298, 21.101], [9.368, 2.502, 21.758], [2.554, 8.498, 15.175], [5.442, 4.375, 21.497], [2.93, 4.282, 23.598], [2.98, 6.034, 25.552], [2.977, 2.537, 25.56], [9.597, 6.028, 24.085], [9.581, 5.962, 21.924], [4.925, 0.866, 20.296], [4.333, 6.116, 21.984], [9.593, 9.531, 24.089], [6.928, 0.774, 25.189], [4.022, 9.36, 21.792], [5.786, 6.028, 25.608], [4.347, 6.031, 24.08], [9.356, 9.634, 21.96], [0.209, 4.279, 23.8], [6.972, 5.604, 20.908], [5.46, 10.303, 17.968], [1.684, 4.282, 25.186], [4.342, 9.531, 24.087], [5.782, 9.527, 25.615], [2.93, 0.788, 23.605], [4.736, 0.254, 14.128], [7.676, 9.337, 16.774], [2.039, 0.871, 14.182], [4.444, 2.819, 16.652], [5.768, 3.302, 9.754], [4.033, 2.393, 14.111], [8.507, 4.552, 19.114], [0.762, 4.842, 13.86], [2.208, 3.521, 12.308], [1.416, 9.368, 13.309], [5.841, 5.136, 17.752], [5.684, 7.423, 18.993], [2.448, 2.418, 18.486], [6.246, 8.283, 14.245], [8.503, 8.687, 14.745], [10.401, 5.481, 17.673], [6.967, 9.374, 20.287], [1.411, 6.051, 15.607], [6.048, 2.349, 18.46], [5.698, 9.63, 12.416], [6.893, 4.865, 15.581], [7.323, 0.856, 21.525], [3.377, 8.248, 19.457], [10.169, 9.836, 18.878], [4.941, 9.224, 15.88], [3.767, 7.056, 16.794], [9.161, 1.966, 14.628], [8.332, 2.219, 12.059], [0.04, 9.826, 15.189], [0.064, 1.619, 19.76]]}, "structure_after_r2SCAN": {"cell_angstrom": [10.5, 10.5, 31.0], "elements": "O O Si O O Si O O O O Si Si O Si O O Si Si Si O Si O O O Si Si O O O O Si Si O O O O Si O O O O O Si O Si Si O Si O O O O Si O O O O O O O O Si O Si Si Si O O Si O O O O O Hf O O O O O O Hf Hf Hf Hf O Hf Hf O O O O O O O Hf O Hf O O O O O O Hf O Hf Hf O O Hf O Hf O O O O O Hf Hf Hf O O Hf O O O Hf O O O Hf Hf O O Hf O O O O Hf Hf O O O O O O Pm Pm O Pm O Pm O O O O Pm Pm O O Pm Pm Pm Pm O O Pm O O O O Pm", "tags": "100111001101111001110010100101000110100000010100001100010110011111110101211221212111122111112222212112211222112221221111111122221112212212112222111111111111111111111111111111", "positions_angstrom": [[7.508, 3.538, 16.394], [4.109, 6.675, 7.512], [1.584, 4.051, 8.035], [7.438, 0.53, 13.362], [6.858, 5.457, 11.675], [1.802, 3.261, 10.849], [2.352, 7.379, 5.758], [8.678, 5.124, 7.652], [2.741, 2.131, 10.149], [8.596, 3.532, 9.716], [1.629, 8.667, 6.479], [8.325, 6.115, 12.042], [9.469, 9.27, 12.389], [1.734, 8.798, 9.643], [6.439, 3.037, 13.884], [1.655, 8.47, 8.105], [7.398, 9.168, 8.568], [3.098, 7.458, 11.794], [7.662, 2.101, 13.486], [9.561, 4.807, 15.464], [3.836, 0.393, 6.337], [2.869, 3.189, 7.567], [10.081, 2.516, 16.739], [0.127, 3.354, 7.871], [9.005, 3.323, 15.848], [7.943, 5.652, 6.288], [7.91, 9.407, 5.468], [0.222, 9.016, 10.212], [6.96, 10.434, 7.648], [2.475, 7.549, 10.284], [5.672, 6.67, 7.931], [6.789, 10.482, 6.027], [5.194, 10.15, 5.787], [2.567, 10.167, 9.891], [3.433, 8.982, 12.22], [5.534, 3.272, 6.693], [9.258, 8.752, 10.905], [0.074, 8.82, 5.991], [6.182, 8.06, 8.627], [6.534, 6.389, 6.6], [7.602, 4.289, 5.416], [2.514, 9.981, 6.085], [3.943, 3.288, 6.337], [5.04, 1.04, 10.298], [9.007, 8.393, 6.194], [2.03, 7.967, 15.792], [3.984, 0.674, 7.942], [2.973, 6.073, 6.506], [8.116, 2.613, 7.318], [3.692, 1.853, 5.583], [9.443, 4.839, 11.905], [1.696, 4.355, 9.632], [9.042, 3.619, 8.166], [3.614, 4.779, 5.683], [7.008, 1.477, 5.383], [4.494, 6.642, 11.603], [8.846, 6.849, 5.641], [1.943, 6.835, 12.696], [8.368, 6.634, 13.546], [8.65, 8.45, 7.792], [5.913, 5.393, 8.9], [3.614, 0.869, 9.558], [0.234, 2.668, 11.029], [9.303, 3.357, 11.212], [2.735, 3.934, 16.692], [5.275, 5.421, 12.291], [8.8, 7.175, 10.904], [1.899, 3.656, 15.309], [7.038, 2.917, 6.152], [8.007, 9.502, 10.052], [1.665, 5.462, 7.257], [4.815, 3.969, 11.693], [0.494, 6.946, 24.967], [2.543, 5.471, 17.284], [2.144, 4.785, 19.421], [8.134, 8.687, 22.958], [5.413, 1.692, 23.153], [0.922, 8.843, 20.253], [8.178, 3.435, 24.913], [1.147, 8.287, 17.162], [0.488, 3.446, 24.972], [1.462, 9.977, 18.324], [2.832, 8.39, 20.831], [7.225, 7.114, 18.21], [5.026, 10.26, 19.191], [0.486, 10.449, 24.973], [6.886, 5.187, 24.54], [9.484, 8.748, 20.675], [0.17, 4.928, 19.192], [6.848, 3.96, 20.252], [2.083, 11.042, 16.778], [1.901, 0.924, 19.679], [8.134, 5.184, 22.955], [8.178, 10.432, 24.918], [5.413, 5.192, 23.15], [1.636, 8.697, 24.544], [0.163, 1.694, 23.156], [8.124, 10.505, 18.122], [2.884, 8.703, 22.957], [1.811, 3.311, 20.686], [8.019, 1.915, 18.715], [8.134, 1.684, 22.96], [5.413, 8.695, 23.152], [8.202, 7.217, 16.378], [3.205, 1.86, 20.876], [0.161, 8.696, 23.157], [4.298, 3.442, 23.439], [6.884, 8.687, 24.543], [4.36, 3.539, 21.426], [5.096, 5.402, 13.869], [1.634, 1.697, 24.547], [8.183, 6.931, 24.913], [9.549, 3.441, 23.442], [4.358, 4.995, 19.177], [5.737, 3.44, 24.967], [2.929, 10.448, 24.918], [2.512, 6.775, 19.56], [8.697, 8.495, 18.854], [4.053, 6.892, 18.044], [0.839, 1.335, 15.488], [8.656, 5.154, 20.399], [9.287, 3.348, 21.129], [2.36, 9.152, 14.784], [5.395, 5.255, 20.868], [2.885, 5.195, 22.954], [2.934, 6.947, 24.908], [2.932, 3.45, 24.916], [9.551, 6.941, 23.441], [9.497, 6.83, 21.288], [4.954, 1.735, 19.803], [4.316, 7.026, 21.33], [9.547, 10.444, 23.444], [6.883, 1.687, 24.544], [3.952, 10.257, 21.196], [5.741, 6.94, 24.964], [4.301, 6.944, 23.436], [9.308, 10.587, 21.308], [0.163, 5.192, 23.156], [6.903, 6.495, 20.225], [5.281, 11.194, 17.491], [1.639, 5.194, 24.542], [4.297, 10.444, 23.443], [5.736, 10.44, 24.971], [2.884, 1.701, 22.961], [4.57, 0.742, 13.929], [7.457, 10.086, 16.373], [1.803, 1.404, 13.777], [4.249, 3.492, 16.292], [6.08, 3.481, 10.039], [3.992, 2.913, 13.904], [8.41, 5.495, 18.422], [0.821, 5.176, 13.71], [2.191, 3.828, 12.282], [1.272, 9.885, 12.996], [5.778, 5.975, 17.228], [5.559, 8.336, 18.281], [2.154, 3.194, 18.034], [6.075, 8.732, 14.104], [8.333, 9.035, 14.562], [10.258, 6.289, 17.194], [6.905, 10.213, 19.79], [1.111, 6.749, 15.25], [5.87, 3.092, 17.995], [5.524, 10.035, 12.374], [6.935, 5.516, 15.234], [7.288, 1.769, 20.906], [3.306, 9.066, 18.93], [10.115, 10.7, 18.318], [4.829, 9.789, 15.676], [3.582, 7.71, 16.304], [9.009, 2.488, 14.4], [8.104, 2.545, 11.897], [-0.166, 10.312, 14.856], [0.019, 2.381, 19.289]]}, "notes_on_the_results": {"known_limit": "Where our DFT code holds a lanthanide's 4f shell in the core, it uses pslibrary's PAW files with an added f projector. That projector was set by agreement with VASP, so a repeat in VASP isn't wholly independent. "}, "run_times": ["melt and quench of 2 cells with the learned potential PET-MAD, 64 runs (174 atoms): 4,081 to 6,000 s each on 4 vCPUs (AMD EPYC).", "r²SCAN relaxation in our DFT code, 128 runs (174 atoms): 169 to 997 s each on 16 vCPUs (AMD EPYC, Intel Xeon).", "HSE06 single point in our DFT code, 4 runs (174 atoms): 548 to 1,548 s each on 16 vCPUs (AMD EPYC, Intel Xeon)."]}